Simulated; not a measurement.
{"fragment": "Ru(chd)(CO)3", "formula": "RuC9H8O3", "abbreviations": {"chd": "1,3-cyclohexadiene, C6H8"}, "face": "CsCl-type RuSi(110)", "about": "Part of a network of reactions for the thermal atomic layer deposition of RuSi on itself. The slab was cut from the crystal at rev-vdW-DF2's lattice (a = 2.931 Å), and is 6.3 Å thick, with its lowest 50% of atoms held and Ru and Si outermost. In rev-vdW-DF2 it had the lowest surface energy of 8 endings of 5 low-index faces that aren't polar, each in its smallest cell, at chemical potentials midway between those of the film's equilibria with its two neighbouring solids. In rev-vdW-DF2's tests of this slab with Cl, CO and an adatom, a finer k-mesh than the energies' moved an energy of adsorption by up to 0.03 eV (1.5%), a wider cell (where the site was the same) by 0.02 eV (1.1%), and more held layers by 0.04 eV (2.2%), where the percentages are of those energies' mean size. The film is taken to be this form of the crystal, though it may grow in another, or be amorphous.", "method": "Plane-wave PAW DFT. rev-vdW-DF2 made the structures and vibrations, from starts that learned potentials proposed, and r²SCAN+rVV10, optB88-vdW and RPBE are single points on those structures. optB88-vdW is close kin to rev-vdW-DF2, so their agreement shows little, and RPBE has no dispersion, so it binds large fragments too weakly. A star marks what is adsorbed. Each fragment is alone in its cell on a clean face, where a film that grows is crowded and rough. Energies are electronic, with no zero-point energy unless they say so. The slab is Ru56Si56, with its lowest 56 atoms held, in a cell of 1.70 nm² by 27.5 Å, with a dipole correction. Its k-mesh is 2×2 shifted for structures and 3×3 for energies, which are extrapolated from a Gaussian smearing of 0.2 eV. Each energy had a search for lower electronic states. rev-vdW-DF2's also tested for a magnet, and the other methods have spin only where it found one. Free molecules and solids were relaxed in rev-vdW-DF2 too, in cells and meshes of their own, and each method has one cutoff for them and the slab. Atoms count as bonded within 1.22 times the sum of their covalent radii plus 0.1 Å, and hollows of different stacking aren't told apart. Wavenumbers are with the slab held still, so by the reduced mass the stretch of a bond to one of its atoms is too low, by up to about half where that atom is much the lighter.", "search": "The learned potential PET-MAD relaxed 112 starts, which were made by bringing the free molecule down onto the face, so a form that lies behind a barrier isn't among them. It then tried 96 changes to the lowest. Another learned potential relaxed 144 more starts. DFT relaxed 5 of the proposed structures. Its state came from none of those searches' starts, but from a second search or a saddle's descent. Its metal stayed off the slab. ", "known_errors": ["Against 9 binding energies of H, O and small molecules on Ru, Rh and Ir, derived from measurements, the mean absolute error was 0.33 eV (29% of the mean size) in rev-vdW-DF2, 0.49 (43%) in r²SCAN+rVV10, 0.33 (29%) in optB88-vdW and 0.29 (25%) in RPBE. In rev-vdW-DF2, all of them were too strong. RPBE's error is mostly that of NH₃ and two alkanes, which it binds too weakly or not at all. In rev-vdW-DF2, 7 differences between them of over 0.2 eV (0.61 on average) were 25% off, and 100% had the right sign. So rev-vdW-DF2 missed our pass mark (0.2 eV and 25%, with differences under 50% off and 85% right in sign). Trends between faces are barely tested. No measured case had a halogen, a precursor or a large ligand, or was on Mo or a compound.", "In all 26 whole reactions that were checked against tabulated enthalpies (of metal halides, carbonyls and RuO₄), all four methods put the way from the gaseous precursor to the film too far uphill, by a mean 1.6 to 1.9 eV a molecule (47% to 57% of the mean size). Their spread doesn't show this error, and how it's shared among the steps is unknown.", "A random 75 early fragments were searched again, about three times as hard and from another seed. In rev-vdW-DF2 that found a state over 0.1 eV lower (3% of a mean formation energy) in 6 of them, by at most 0.8 eV. The larger ones among them had had about 50 to 65 starts on PET-MAD, where later ones have 112."], "first_starts_that_became_something_else_on_PET-MAD": {"Ru(chd)(CO)2* + CO*": 1}, "adsorption_energy_eV": {"reaction": "Ru(chd)(CO)3(g) → Ru(chd)(CO)3*", "rev-vdW-DF2": -1.83, "r²SCAN+rVV10": -2.0, "optB88-vdW": -1.84, "RPBE": 0.1, "range": "2.10 eV, 146% of their mean size (0.17 eV without RPBE)", "signs": "differ, but only by RPBE's"}, "formation_energy_eV": {"reaction": "Ru(solid) + 9 CH4(g) + 3 H2O(g) → Ru(chd)(CO)3* + 17 H2(g)", "rev-vdW-DF2": 10.18, "r²SCAN+rVV10": 11.59, "optB88-vdW": 9.85, "RPBE": 13.09, "range": "3.24 eV, 29% of their mean size (1.74 eV without RPBE)", "signs": "agree"}, "desorption": {"about": "Whole, by detailed balance with an ideal gas, assuming that every collision sticks with no barrier, on 15 sites a nm². It may react sooner. The adsorbate's atoms vibrate harmonically on a rigid slab, with imaginary modes and those under 50 cm⁻¹ raised to that, which understates the entropy of what is loosely bound.", "°C": [200, 300, 400], "rev-vdW-DF2_zero_point_change_on_adsorbing_eV": 0.01, "free_energy_of_adsorption_at_10_Pa_eV": {"rev-vdW-DF2": [-0.33, -0.02, 0.28], "r²SCAN+rVV10": [-0.5, -0.19, 0.11], "optB88-vdW": [-0.34, -0.03, 0.27]}, "log10_rate_constant_per_s": {"rev-vdW-DF2": [0.2, 3.4, 5.7], "r²SCAN+rVV10": [-1.6, 2.0, 4.5], "optB88-vdW": [0.1, 3.4, 5.6], "range": [1.8, 1.4, 1.2]}, "unbound_at_this_structure_or_too_weakly_bound_for_a_rate_in": ["RPBE"]}, "in_rev-vdW-DF2": {"bonded": "Ru to 2 Ru; C to 1 Ru (×2)", "bonds_to_the_slab_Å": {"Ru1–Ru(s)": [2.93, 2.98], "C16–Ru(s)": [2.06], "C18–Ru(s)": [2.0]}, "own_bonds_Å": {"Ru1–C2": 2.13, "Ru1–C4": 2.28, "C2–C4": 1.43, "Ru1–C6": 2.49, "C4–C6": 1.4, "C6–C8": 1.5, "C8–C11": 1.53, "Ru1–C14": 2.18, "C2–C14": 1.44, "C11–C14": 1.51, "Ru1–C16": 2.09, "C16–O17": 1.19, "Ru1–C18": 2.21, "C18–O19": 1.18, "Ru1–C20": 1.86, "C20–O21": 1.16}, "bader_charge_e": -0.35, "bader_charges_e": {"Ru1": 0.66, "C2": -0.1, "C4": -0.08, "C6": -0.13, "C8": 0.05, "C11": 0.06, "C14": -0.07, "C16": 0.73, "O17": -1.12, "C18": 0.74, "O19": -1.12, "C20": 0.91, "O21": -1.12}, "work_function_eV": {"clean": 5.13, "with_it": 4.66}, "d_band_centre_of_the_bonded_atoms_when_clean_eV": -1.32, "largest_move_of_a_slab_atom_Å": 0.22, "wavenumbers_cm-1": "30 47 49 70 86 90 94 106 129 137 171 203 207 228 263 316 356 389 396 417 430 440 471 490 511 536 540 562 613 772 806 838 864 881 911 958 984 1002 1009 1061 1118 1138 1167 1219 1271 1307 1331 1398 1411 1420 1443 1492 1737 1772 1955 2908 2917 2934 3011 3031 3049 3077 3098", "poses_and_their_eV_above_it_on_the_structures_mesh": [["Ru to 2 Ru; C to 1 Ru (×2)", 0.0], ["no bond to the slab", 1.19], ["no bond to the slab", 1.26], ["no bond to the slab", 1.28]], "structure_Å": "Ru1 0.00 0.00 2.60; C2 0.87 -0.14 4.53; H3 1.21 0.78 5.01; C4 1.75 -0.94 3.72; H5 2.74 -0.57 3.46; C6 1.24 -2.09 3.13; H7 1.88 -2.59 2.39; C8 0.16 -2.94 3.74; H9 -0.48 -3.36 2.95; H10 0.64 -3.82 4.21; C11 -0.67 -2.16 4.77; H12 -1.74 -2.40 4.67; H13 -0.38 -2.44 5.80; C14 -0.46 -0.66 4.63; H15 -1.20 -0.05 5.15; C16 -1.73 -1.00 2.00; O17 -2.64 -1.52 2.56; C18 1.59 1.39 1.97; O19 2.31 2.01 2.68; C20 -0.99 1.52 3.03; O21 -1.56 2.42 3.49; Ru(s) -1.22 -0.71 0.03; Ru(s) 1.19 1.01 0.06"}, "run_times": ["a search for a fragment's poses with the learned potential PET-MAD (133 atoms): 1,511 s on 16 vCPUs (AMD EPYC).", "relaxations with a learned potential, and not DFT (133 atoms): 46 s on one shared H100.", "rev-vdW-DF2 relaxation of a slab, 6 runs (112 to 133 atoms): 51 to 2,226 s each on 16 vCPUs (AMD EPYC, Intel Xeon).", "rev-vdW-DF2 single point on a slab, with a search for lower electronic states, 3 runs (112 to 133 atoms): 35 to 604 s each on 16 vCPUs (AMD EPYC).", "r²SCAN+rVV10 single point on a slab, with a search for lower electronic states, 2 runs (112 to 133 atoms): 280 to 481 s each on 16 vCPUs (AMD EPYC, Intel Xeon).", "optB88-vdW single point on a slab, with a search for lower electronic states, 2 runs (112 to 133 atoms): 97 to 441 s each on 16 vCPUs (AMD EPYC, Intel Xeon).", "RPBE single point on a slab, with a search for lower electronic states, 2 runs (112 to 133 atoms): 56 to 122 s each on 16 vCPUs (AMD EPYC).", "rev-vdW-DF2 force constants of an adsorbate by finite differences in the DFT code, 4 runs (133 atoms): 934 to 3,375 s each on 16 vCPUs (AMD EPYC, Intel Xeon)."]}